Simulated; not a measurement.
{"material": "amorphous SiO₂/largely crystalline HfO₂ with an oxide layer of 75% Zr and 25% Ga", "family": "dipole layers between amorphous silica and largely crystalline hafnia", "design": {"dopant": "Ga", "codopant": "Zr", "share": 75}, "added_cations_1e14_per_cm2": {"Ga": 1.81, "Zr": 5.44}, "method": "Learned potentials made this structure. NEP89 quenched the two films, and PET-MAD relaxed them, and then, with every mass set to 25 u, melted the middle of the stack at 5000 K, held it at 3200 K for 4.5 ps, cooled it to 1400 K in 9 ps and then to 100 K, and relaxed it. r²SCAN at 500 eV (PAW, Γ point, dipole correction) then relaxed it for up to 12 steps, towards 0.12 eV/Å. Atoms tagged 0 stayed where the potentials put them, and those tagged 2 moved as one body. The undoped stacks' and crystalline oxides' values were calculated beforehand in the DFT code, with the same PAW files. A threshold shift is the vacuum step of a blank, which is the same stack with a layer of HfO₂, less this stack's.", "check_against_measurements": "This method missed its check: for six elements, differences between mean shifts were 0.32 V off, where 0.25 was allowed and predicting no change gives 0.44. That supports a large change's direction, and not its size. The other quantities are unchecked. No measured shift was compared for Ga. No measured shift was compared for Zr.", "limits": "There is no silicon channel, gate metal or fixed charge, and the layer was put at the interface by hand. The potentials have no explicit long-range electrostatics. PET-MAD's energies favour large dipoles more than r²SCAN's do, so it probably exaggerates differences between layers. The slab's free faces can set its gap. The melt's height is fixed by an assumed volume for each oxide, which the added thickness mostly repeats.", "note": "This is one small glass. Its step scatters from glass to glass by 0.6 to 1.2 V, depending on the layer, so only the mean of many is a prediction. A state's shares are as the DFT code divides it among the atoms, and another division would give other shares.", "zero_of_the_shifts": "The blank only adds HfO₂ to HfO₂, which should shift nothing, yet its vacuum step lies 0.26 ± 0.05 V from that of the stack with no layer, for an unknown cause. So the zero of these shifts is unsure by about that much, and those from the blank were mostly more negative than the measured ones. This layer's mean shift is negative from the blank and positive from the stack with no layer, so the calculation doesn't show which way it moves a threshold.", "threshold_shift_of_all_cells_V": {"mean": -0.152, "standard_error": 0.068, "cells": 128, "mean_from_the_stack_with_no_layer": 0.113}, "r2SCAN": {"vacuum_step_hafnia_less_silica_eV": -2.239, "slab_gap_eV": 3.585, "highest_filled_state_shares": {"Si": 0.03, "O": 0.95, "Hf": 0.0, "Zr": 0.02, "Ga": 0.0}, "lowest_empty_state_shares": {"Si": 0.0, "O": 0.4, "Hf": 0.59, "Zr": 0.01, "Ga": 0.0}, "threshold_shift_V": 0.634, "largest_force_left_eV_per_angstrom": 0.086, "dopants": {"Ga": {"effective_coordination_number": 4.24, "oxygen_bond_angstrom": 1.89, "share_of_its_oxygens_on_Si": 0.22, "share_of_its_oxygens_on_Hf": 0.78}, "Zr": {"effective_coordination_number": 4.59, "oxygen_bond_angstrom": 2.036, "share_of_its_oxygens_on_Si": 0.57, "share_of_its_oxygens_on_Hf": 0.39}}, "Si_O_Si_bridges": 39, "oxygens_on_one_Si": 18, "O_O_bonds": 0}, "structure_from_the_learned_potentials": {"cell_angstrom": [10.5, 10.5, 29.0], "elements": "Si Si O O Si O O Si O Si Si Si O O O O Si Si O O O O Si O O O O O Si O Si O O O O O Si O Si O Si O O O O O O O O O Si O Si Si Si Si O Si O O O O O Si Si O O O O O O Si O Hf O Hf O O O O O O O O O Hf O Hf Hf O O O O O O Hf Hf O Hf Hf O O O O O O Hf Hf O Hf Hf Hf O O Hf O Hf O O Hf O Hf O O Hf Hf O Hf O O O O O O Hf O O O O Hf O Hf O O O O O O O Zr O Zr O Zr O O O O Zr Ga O Ga O O Zr Zr O", "tags": "01100001000110100010110101011010010101101011100000010111000111101101010122212111112121121221121211112112222111212221222222221211222111221122111111111111111111111111111", "positions_angstrom": [[4.136, 7.156, 6.299], [4.216, 3.949, 14.422], [7.619, 2.207, 10.865], [8.192, 3.64, 8.617], [0.783, 10.255, 5.951], [3.46, 0.611, 8.983], [5.888, 6.121, 8.517], [4.229, 6.697, 11.622], [10.328, 5.417, 7.896], [1.398, 2.364, 6.444], [1.23, 7.497, 5.87], [6.89, 7.417, 12.724], [0.542, 1.466, 14.223], [1.045, 3.868, 6.02], [2.538, 1.262, 11.537], [9.166, 0.664, 8.816], [3.33, 0.616, 7.375], [4.938, 7.411, 8.914], [5.254, 7.494, 12.623], [4.761, 0.127, 6.836], [6.92, 6.429, 14.043], [7.952, 8.571, 13.129], [5.347, 4.935, 7.495], [7.951, 1.889, 13.561], [4.253, 4.158, 8.405], [2.558, 9.223, 10.818], [7.31, 9.97, 7.052], [1.302, 6.999, 9.918], [8.718, 6.225, 10.884], [4.71, 5.647, 6.18], [8.584, 3.203, 10.128], [0.608, 2.029, 7.825], [0.932, 1.259, 5.315], [0.963, 0.314, 9.764], [3.703, 7.352, 7.858], [2.521, 3.821, 10.416], [5.804, 9.42, 7.12], [4.98, 2.753, 10.778], [9.767, 5.06, 13.566], [8.168, 1.87, 6.67], [0.015, 1.426, 9.179], [9.794, 10.191, 6.547], [5.509, 0.346, 13.085], [2.716, 10.336, 14.204], [2.709, 6.921, 12.13], [0.265, 6.257, 5.427], [1.03, 7.616, 7.499], [5.348, 8.243, 6.052], [2.071, 10.156, 6.969], [5.714, 8.797, 8.624], [7.937, 3.423, 7.044], [10.161, 2.629, 10.219], [8.584, 0.428, 7.294], [2.491, 0.241, 10.291], [4.13, 3.941, 10.11], [1.715, 7.896, 11.239], [6.418, 3.913, 6.867], [10.377, 4.962, 6.333], [2.784, 7.264, 5.442], [4.37, 7.616, 10.338], [9.426, 6.241, 12.417], [8.61, 4.644, 10.824], [9.73, 6.072, 18.052], [0.256, 6.779, 8.664], [1.289, 0.178, 14.882], [7.29, 6.889, 11.236], [2.973, 2.084, 6.746], [9.369, 6.974, 9.6], [0.846, 8.879, 5.1], [0.107, 3.873, 12.94], [8.918, 4.305, 6.089], [5.657, 6.662, 15.087], [3.566, 0.332, 23.836], [10.186, 7.329, 22.373], [6.052, 2.08, 22.073], [8.536, 5.533, 19.709], [6.05, 5.579, 22.08], [4.674, 7.341, 20.193], [7.541, 4.939, 17.943], [7.357, 3.799, 20.141], [4.67, 3.808, 20.256], [6.472, 6.584, 16.504], [0.801, 9.078, 22.08], [7.354, 0.27, 19.926], [0.799, 5.58, 22.086], [8.719, 5.678, 16.268], [5.518, 3.308, 13.732], [2.273, 2.08, 23.465], [5.831, 0.356, 18.397], [8.815, 3.828, 23.841], [8.776, 2.085, 21.877], [7.206, 9.25, 17.874], [9.914, 0.23, 20.218], [3.529, 2.087, 21.881], [7.387, 7.296, 19.637], [10.186, 3.83, 22.37], [3.214, 2.208, 19.835], [2.152, 0.42, 19.882], [0.595, 3.85, 18.275], [8.504, 2.008, 19.743], [6.051, 9.079, 22.077], [4.546, 5.51, 14.847], [9.921, 3.988, 20.005], [3.527, 9.078, 21.884], [3.564, 3.829, 23.839], [8.773, 5.578, 21.884], [2.272, 5.578, 23.469], [3.322, 9.064, 19.78], [4.808, 5.535, 18.362], [8.532, 9.129, 19.75], [2.272, 9.078, 23.468], [0.79, 0.374, 18.406], [8.815, 0.332, 23.831], [8.813, 7.329, 23.843], [7.521, 9.078, 23.465], [9.9, 7.388, 20.229], [10.189, 0.33, 22.364], [6.374, 3.828, 23.89], [3.524, 5.578, 21.883], [7.523, 2.08, 23.461], [3.564, 7.328, 23.838], [4.939, 0.33, 22.366], [6.376, 0.331, 23.891], [1.124, 3.828, 23.897], [3.273, 5.568, 19.769], [7.521, 5.578, 23.468], [5.011, 8.15, 15.126], [5.987, 3.77, 18.652], [1.126, 0.33, 23.891], [1.123, 7.331, 23.9], [6.373, 7.33, 23.893], [1.889, 9.015, 18.273], [4.685, 0.32, 20.141], [4.7, 9.007, 18.275], [4.935, 3.829, 22.365], [8.775, 9.076, 21.882], [4.769, 0.488, 16.369], [2.164, 7.312, 20.128], [0.801, 2.081, 22.077], [4.936, 7.327, 22.367], [4.55, 2.165, 18.273], [5.85, 7.351, 18.341], [7.069, 2.057, 18.211], [9.995, 1.968, 18.403], [2.126, 3.876, 20.027], [8.859, 7.758, 15.853], [9.862, 9.213, 18.132], [2.988, 3.832, 13.357], [4.593, 5.228, 11.082], [0.765, 7.377, 18.664], [10.323, 6.163, 14.658], [4.607, 10.015, 14.574], [3.724, 3.227, 15.781], [9.22, 2.196, 14.885], [0.497, 8.316, 12.209], [2.0, 2.308, 18.065], [1.793, 5.633, 18.219], [8.608, 4.401, 14.534], [1.794, 3.032, 12.069], [8.651, 9.401, 16.611], [9.985, 3.953, 16.603], [3.339, 1.749, 16.701], [0.302, 9.401, 14.897], [8.799, 0.606, 16.042], [9.817, 8.045, 13.808], [6.229, 2.068, 12.339], [1.716, 0.569, 16.442]]}, "structure_after_r2SCAN": {"cell_angstrom": [10.5, 10.5, 29.0], "elements": "Si Si O O Si O O Si O Si Si Si O O O O Si Si O O O O Si O O O O O Si O Si O O O O O Si O Si O Si O O O O O O O O O Si O Si Si Si Si O Si O O O O O Si Si O O O O O O Si O Hf O Hf O O O O O O O O O Hf O Hf Hf O O O O O O Hf Hf O Hf Hf O O O O O O Hf Hf O Hf Hf Hf O O Hf O Hf O O Hf O Hf O O Hf Hf O Hf O O O O O O Hf O O O O Hf O Hf O O O O O O O Zr O Zr O Zr O O O O Zr Ga O Ga O O Zr Zr O", "tags": "01100001000110100010110101011010010101101011100000010111000111101101010122212111112121121221121211112112222111212221222222221211222111221122111111111111111111111111111", "positions_angstrom": [[4.136, 7.156, 6.299], [4.231, 4.015, 14.244], [7.666, 2.146, 10.806], [8.192, 3.64, 8.617], [0.783, 10.255, 5.951], [3.46, 0.611, 8.983], [5.888, 6.121, 8.517], [4.194, 6.727, 11.637], [10.328, 5.417, 7.896], [1.398, 2.364, 6.444], [1.23, 7.497, 5.87], [6.867, 7.579, 12.536], [0.74, 1.485, 13.791], [1.045, 3.868, 6.02], [2.729, 1.221, 11.561], [9.166, 0.664, 8.816], [3.33, 0.616, 7.375], [4.938, 7.411, 8.914], [5.212, 7.659, 12.59], [4.761, 0.127, 6.836], [6.985, 6.514, 13.775], [7.934, 8.718, 12.932], [5.347, 4.935, 7.495], [8.018, 1.996, 13.464], [4.253, 4.158, 8.405], [2.561, 9.203, 10.677], [7.31, 9.97, 7.052], [1.29, 6.931, 9.921], [8.625, 6.264, 10.752], [4.71, 5.647, 6.18], [8.569, 3.231, 10.119], [0.608, 2.029, 7.825], [0.932, 1.259, 5.315], [0.966, 0.45, 9.889], [3.703, 7.352, 7.858], [2.533, 3.739, 10.412], [5.804, 9.42, 7.12], [5.055, 2.792, 10.729], [9.762, 5.147, 13.374], [8.168, 1.87, 6.67], [-0.004, 1.469, 9.185], [9.794, 10.191, 6.547], [5.596, 0.282, 12.946], [2.772, 10.145, 13.955], [2.68, 6.99, 12.136], [0.265, 6.257, 5.427], [1.03, 7.616, 7.499], [5.348, 8.243, 6.052], [2.071, 10.156, 6.969], [5.714, 8.797, 8.624], [7.937, 3.423, 7.044], [10.151, 2.709, 10.195], [8.584, 0.428, 7.294], [2.525, 0.258, 10.289], [4.131, 3.946, 10.112], [1.717, 7.917, 11.165], [6.418, 3.913, 6.867], [10.377, 4.962, 6.333], [2.784, 7.264, 5.442], [4.359, 7.598, 10.331], [9.422, 6.32, 12.229], [8.446, 4.68, 10.81], [9.908, 6.061, 17.739], [0.256, 6.779, 8.664], [1.373, 0.183, 14.557], [7.222, 7.003, 11.065], [2.973, 2.084, 6.746], [9.335, 7.01, 9.51], [0.846, 8.879, 5.1], [0.056, 3.868, 12.875], [8.918, 4.305, 6.089], [5.777, 6.648, 14.878], [3.657, 0.44, 23.475], [10.277, 7.437, 22.012], [6.143, 2.188, 21.712], [8.638, 5.607, 19.378], [6.141, 5.687, 21.719], [4.785, 7.459, 19.809], [7.768, 4.869, 17.638], [7.413, 3.898, 19.842], [4.753, 3.919, 19.892], [6.672, 6.436, 16.23], [0.892, 9.186, 21.719], [7.44, 0.356, 19.587], [0.89, 5.688, 21.725], [8.782, 5.766, 16.004], [5.514, 3.296, 13.622], [2.364, 2.188, 23.104], [5.92, 0.466, 18.081], [8.906, 3.936, 23.48], [8.867, 2.193, 21.516], [7.287, 9.396, 17.478], [9.998, 0.317, 19.858], [3.62, 2.195, 21.52], [7.491, 7.38, 19.17], [10.277, 3.938, 22.008], [3.297, 2.315, 19.485], [2.232, 0.528, 19.533], [0.687, 3.973, 17.927], [8.583, 2.119, 19.402], [6.142, 9.187, 21.716], [4.602, 5.596, 14.544], [10.016, 4.092, 19.697], [3.618, 9.186, 21.523], [3.655, 3.937, 23.478], [8.864, 5.686, 21.523], [2.363, 5.686, 23.108], [3.397, 9.188, 19.428], [4.945, 5.65, 18.009], [8.622, 9.22, 19.392], [2.363, 9.186, 23.107], [0.864, 0.491, 18.057], [8.906, 0.44, 23.47], [8.904, 7.437, 23.482], [7.612, 9.186, 23.104], [9.99, 7.482, 19.871], [10.28, 0.438, 22.003], [6.465, 3.936, 23.529], [3.614, 5.686, 21.522], [7.614, 2.188, 23.1], [3.654, 7.436, 23.476], [5.03, 0.438, 22.005], [6.467, 0.439, 23.529], [1.214, 3.936, 23.535], [3.387, 5.673, 19.394], [7.612, 5.686, 23.106], [5.177, 8.119, 15.226], [6.09, 3.862, 18.302], [1.217, 0.438, 23.53], [1.214, 7.439, 23.539], [6.464, 7.438, 23.532], [1.979, 9.127, 17.921], [4.769, 0.433, 19.821], [4.773, 9.161, 17.947], [5.026, 3.937, 22.004], [8.866, 9.184, 21.521], [4.789, 0.561, 16.027], [2.266, 7.417, 19.777], [0.892, 2.189, 21.716], [5.027, 7.435, 22.006], [4.652, 2.237, 17.949], [5.917, 7.503, 17.93], [7.164, 2.148, 17.881], [10.108, 2.111, 18.126], [2.218, 3.993, 19.667], [8.885, 7.856, 15.602], [9.958, 9.292, 17.801], [2.95, 3.842, 13.259], [4.543, 5.24, 11.138], [0.884, 7.467, 18.314], [10.374, 6.244, 14.431], [4.662, 9.902, 14.371], [3.777, 3.42, 15.672], [9.44, 2.369, 14.613], [0.481, 8.425, 12.049], [2.08, 2.39, 17.737], [1.945, 5.747, 17.857], [8.575, 4.526, 14.326], [1.773, 2.912, 12.044], [8.8, 9.556, 16.277], [10.164, 3.95, 16.206], [3.404, 1.831, 16.381], [0.302, 9.48, 14.68], [9.108, 0.776, 15.818], [9.79, 8.126, 13.599], [6.276, 2.049, 12.259], [1.787, 0.689, 16.082]]}, "run_times": ["melt and quench of 2 cells with the learned potential PET-MAD, 64 runs (167 atoms): 3,161 to 8,061 s each on 4 vCPUs (AMD EPYC).", "r²SCAN relaxation, 128 runs (167 atoms): 102 to 1,540 s each on 16 vCPUs (AMD EPYC, Intel Xeon).", "HSE06 single point, 4 runs (167 atoms): 429 to 644 s each on 16 vCPUs (AMD EPYC)."]}